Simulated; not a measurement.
{"material": "amorphous HfAl₂O₅", "nominal_atomic_percent": {"Al": 25.0, "Hf": 12.5, "O": 62.5}, "how_its_cells_were_made": "The learned potential PET-MAD-S 1.6 cooled 6 melts of about 96 atoms (starting temperature 4200 to 4500 K) at 92 to 98 K/ps, with its pressure corrected to DFT's, to 45% of their starting temperature, and then to 300 K in a few ps. VASP, in r²SCAN+rVV10 without spin, then relaxed each glass's atoms and volume at 0 K. Springs kept the hot anions from pairing. So fast a quench leaves more disorder than a real glass has, and the composition may really crystallise or unmix.", "cells": 6, "density": {"method": "The volume that VASP's r²SCAN+rVV10 gave after the learned potential's quench.", "known_error": "It was 4% from the measured density (root mean square) in 45 oxide glasses and dense films.", "g_per_cm3": 5.72}, "thermal_conductivity": {"method": "Calculated by the harmonic theory of Allen and Feldman, in r²SCAN+rVV10 without spin, by our plane-wave PAW DFT code. That relaxed each cell's atoms again at its volume, to 0.003 eV/Å, and found its force constants by perturbation theory, at 500 eV and Γ. They were interpolated to 4×4×4 wavevectors, with the long-ranged forces of the Born charges. A mode's diffusivity sums its couplings to the others by the heat flux, and we gave that sum's delta function a Gaussian's standard deviation of 1.4 to 1.5 meV, which is four spacings of the lower half of the modes. The modes have Bose–Einstein statistics, and the structure is frozen at every temperature. Anharmonicity, the long free paths of sound waves, any electrons' heat and a film's interfaces are left out.", "known_error": "It usually reads low, and it failed its check on films. For about 55 bulk oxide glasses at room temperature, it gave a median 0.8 of the measured value, and 0.65 to 1.1 for eight in ten. About a quarter of those were measured as diffusivities, which we multiplied by our own heat capacities. For 19 oxide and nitride films the median was 0.8 too, but that range was 0.5 to 1.6, and it predicted the changes between one laboratory's films no better than assuming none. In–Zn and In–Ga–Zn oxides read 0.45 to 0.75, and no oxide of Hf or Zr could be checked. Other temperatures are nearly unchecked, and the cold values can be much lower still, as Si₃N₄'s was at 100 K.", "numerical_tests": "In tests on three to fourteen oxide cells each, other k-points, a higher cutoff or HSE06 moved the value at 300 K by under 2%. Twice the atoms moved Al₂O₃'s by 2%, and SiO₂'s by −1 ± 8%. VASP's force constants, with our own sum, agreed within 3% in two cells.", "at_300_k_w_per_m_k": 0.996, "its_standard_error_over_the_cells": 0.01, "by_cell_at_300_k_w_per_m_k": {"1": 0.987, "2": 1.06, "3": 0.975, "4": 0.986, "5": 0.952, "6": 1.02}, "thermal_diffusivity_at_300_k_mm2_per_s": 0.398, "by_temperature_w_per_m_k": {"100 K": 0.392, "150 K": 0.602, "200 K": 0.771, "250 K": 0.9, "300 K": 0.996, "400 K": 1.12, "500 K": 1.19, "600 K": 1.24}}, "minimum_thermal_conductivity": {"method": "Cahill and Pohl's formula, for comparison, with the speeds of sound from Voigt's averages of VASP's r²SCAN+rVV10 elastic constants. For those a learned potential proposed how the ions follow a strain.", "known_error": "For about 75 oxides and nitrides, the value at 300 K was a median 1.0 times the measured one, and 0.7 to 1.6 for eight in ten. Such cells' Young's moduli average about a fifth under the measured ones, so the speeds are probably a tenth low.", "longitudinal_and_transverse_speeds_km_per_s": [5.96, 3.2], "at_300_k_w_per_m_k": 1.2, "at_high_temperature_w_per_m_k": 1.4}, "thermodynamics": {"method": "Our harmonic sums over the same r²SCAN+rVV10 modes of our DFT code, at constant volume.", "known_error": "They weren't checked against measurements. They leave out anharmonicity, expansion, the glass transition and the configurational entropy.", "heat_capacity_j_per_g_k": {"100 K": 0.149, "150 K": 0.242, "200 K": 0.323, "250 K": 0.388, "300 K": 0.438, "400 K": 0.505, "500 K": 0.546, "600 K": 0.571}, "vibrational_entropy_at_300_k_j_per_k_and_mole_of_atoms": 15.9, "zero_point_energy_mev_per_atom": 82.1}, "vibrations": {"method": "Our sums over the same harmonic r²SCAN+rVV10 modes and Allen–Feldman diffusivities of our DFT code, with the cells pooled. A participation ratio is 1 where all atoms share a mode's energy equally.", "known_error": "They weren't checked against measurements. In four cells of various glasses, VASP's wavenumbers agreed within about 5 cm⁻¹ (root mean square). So small a cell describes the lowest band poorly, and overstates a localised mode's participation ratio.", "columns": ["per cent of the modes", "their mean diffusivity in mm²/s", "per cent of the conductivity at 300 K", "their mean participation ratio at Γ", "per cent of the infrared intensity at Γ, by the Born charges of every cell"], "by_wavenumber_per_cm": {"0 to 100": [5.7, 0.633, 13.2, 0.16, 0.5], "100 to 200": [13.2, 0.407, 18.8, 0.28, 3.6], "200 to 300": [14.0, 0.414, 18.8, 0.44, 8.1], "300 to 400": [14.0, 0.427, 17.5, 0.44, 13.3], "400 to 500": [13.4, 0.382, 13.0, 0.41, 15.4], "500 to 600": [12.1, 0.331, 8.5, 0.37, 18.9], "600 to 700": [10.1, 0.279, 4.9, 0.32, 17.9], "700 to 800": [8.5, 0.264, 3.1, 0.25, 12.1], "800 to 900": [6.6, 0.26, 1.9, 0.18, 7.1], "900 to 1000": [2.0, 0.175, 0.3, 0.08, 2.3], "1000 to 1100": [0.3, 0.042, 0.0, 0.02, 0.6], "1100 to 1200": [0.1, 0.008, 0.0, 0.02, 0.1]}}, "dielectric_response": {"method": "Perturbation theory in r²SCAN+rVV10 by our DFT code, on a shifted 2×2×2 mesh, with the ions' part from the harmonic modes at Γ. One soft mode can dominate that part in a cell, so these are medians over every cell.", "known_error": "These weren't themselves checked against measurements. In 356 oxide cells both constants were a median 2% above those of a method in VASP, whose static constant erred by about 25% against measured oxides. That one was 1.6 to 1.8 times too high for five of nine films with much La or Zr, and only 0.4 to 0.6 of the four highest measured constants, those of Nb₂O₅, SrTa₂O₆, LaLuO₃ and a bismuth borate.", "electronic_dielectric_constant": 3.38, "static_dielectric_constant": 12.4, "mean_born_charges_e": {"Al": 2.91, "Hf": 4.62, "O": -2.08}}, "run_times": ["r²SCAN+rVV10 relaxation, perturbation theory with a field and Allen–Feldman sums in our DFT code, 6 runs (96 atoms): 394 to 623 s each on 16 vCPUs (AMD EPYC)."]}